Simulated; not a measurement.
{"formula": "Sr2As", "space_group": "I4/mmm", "property": "surface energy and work function", "of": {"face": "(0 0 1)", "terminations": ["half a plane of Sr, with As at 2.25 Å beneath it as cut", "half a plane of Sr, with As at 2.25 Å beneath it as cut"]}, "method": {"name": "r²SCAN+rVV10 on a slab", "program": "dft", "known_error": "In our r²SCAN tests, work functions were 0.2 eV too low on average and up to 0.7 (37 faces of 16 crystals), and five elements' mean surface energies within 21% of measurement; compounds' are untested."}, "notes": ["Those differ slightly, which adds to the error of any difference between the runs, and can by itself fail a check.", "The surface stress is rough: in our test on one face of a metal, it went from 0.8 to 1.9 N/m with the mesh and the thickness.", "The cut leaves half of one plane on each side, and a face that ends in a whole plane can have very different values.", "The cut breaks 17.4 Sr–As (3.29 Å) bonds per nm², for the two new faces together.", "The slab's two sides end in the same planes, but their atoms may lie differently, so its energy and stress are their means, and any pair of numbers has one for each.", "The slab is bare and stoichiometric. A learned potential (PET-OMat) chose its cut and starting positions, from which r²SCAN+rVV10 relaxed it. A reconstruction may have been missed, and no other thickness was tried."], "caution": "Some of these results are doubtful; see the notes after them.", "structure": {"cell": {"a": 4.798, "c": 16.828}, "sites": [["Sr", "4c", 0, 0.5, 0], ["Sr", "4e", 0, 0, 0.181], ["As", "4e", 0, 0, 0.3663]], "relaxed_in": "r²SCAN+rVV10", "starting_structure": "a calculated one from the Materials Project", "slab": {"atoms": 24, "thickness_A": 16.8, "surface_cell": {"a": 4.8, "b": 9.6, "gamma": 90.0}}}, "values": {"mean_surface_energy_J_per_m2": 0.64, "work_function_eV": [2.8, 2.85], "mean_tensile_surface_stress_averaged_over_directions_N_per_m": 1.2, "outer_atoms_move_out_from_slab_middle_A": [{"Sr": {"least": -0.65, "greatest": 0.37}}, {"Sr": -0.2}]}, "ground_state": {"method": "r²SCAN+rVV10", "program": "dft", "energy_above_hull_meV_per_atom": 87, "magnetic_order": "none"}, "notes_on_the_results": {"notes": ["Relaxing forms new Sr–As bonds of 3.43 Å in place of severed ones, and doubles the face's cell.", "It moves Sr atoms by up to 2.2 Å, so the values are of a face that has rearranged, and may no longer end as it was cut.", "Another cut of this face gives 0.65 J/m²."]}, "run_times": {"this_property": ["The learned potential PET-OMat, first guess at the structure, which DFT may not use (6 atoms): 7 s on 4 vCPUs (Intel Xeon).", "The learned potential PET-OMat, screening and relaxations of candidate slabs, 3 runs (at most 112 atoms): from 29 s (1 face) to 5.7 min (12 faces) on 16 vCPUs (AMD EPYC), summing to 7.0 min.", "r²SCAN+rVV10 relaxation in a fixed cell (30 atoms, 36 k-points, cell with vacuum, 7 steps): 1.9 min on 16 vCPUs (AMD EPYC).", "r²SCAN+rVV10 single point (30 atoms, 64 k-points, cell with vacuum): 5 s on one H100 GPU.", "r²SCAN+rVV10 single point, 4 runs: from 27 s (6 atoms, 1,152 k-points) to 1.8 min (12 atoms, 720 k-points) on 4 vCPUs, summing to 3.8 min.", "r²SCAN+rVV10 relaxation in a fixed cell (18 atoms, 32 k-points, cell with vacuum, 13 steps): 14 min on 16 vCPUs (AMD EPYC).", "r²SCAN+rVV10 single point, 2 runs (cell with vacuum): 19 s (12 atoms, 144 k-points) and 2.1 min (18 atoms, 72 k-points) on 16 vCPUs (AMD EPYC).", "r²SCAN+rVV10 relaxation in a fixed cell, 3 runs (cell with vacuum): from 11 s (12 atoms, 64 k-points, 4 steps) to 93 s (24 atoms, 32 k-points, 7 steps) on 16 vCPUs (AMD EPYC), summing to 3.2 min.", "r²SCAN+rVV10 single point, 3 runs: from 41 s (12 atoms, 576 k-points) to 67 s (36 atoms, 48 k-points, cell with vacuum) on 16 vCPUs (AMD EPYC), summing to 2.8 min.", "Together these used 8.5 vCPU-hours and 5 s of an H100.", "These runs were for 5 cuts of its faces together."]}}